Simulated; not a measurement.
{"formula": "C5H5N9", "space_group": "P-1", "property": "electric field gradients and quadrupole couplings", "method": {"name": "r²SCAN+rVV10", "program": "dft", "known_error": "In our tests on 74 crystals, 83 quadrupole couplings of various elements lay typically 10% from the measured ones, and within 25% four times in five, though small ones can be far off."}, "notes": ["The gradients are for atoms at rest. Vzz is the tensor's principal value of largest size. A coupling is the size of eQVzz/h, for the isotope's tabulated quadrupole moment Q (Stone, IAEA, INDC(NDS)-0833, 2021). A site's number counts its element's sites in the structure's order.", "Our tests had no ²H, and no ¹⁴N in a molecule. Where water or a CH₃, NH₃ or NH₄ group turns, a measured coupling is an average, and can be far smaller.", "The remaining notes are on the crystal's structure and ground state.", "In a crystal of molecules, the gap in r²SCAN+rVV10 was typically 35 to 45% narrower than by G₀W₀ in our tests."], "caution": "Some of these results are doubtful; see the notes after them.", "values": {"sites": {"C1": {"Vzz_1e21_V_per_m2": 2.48, "asymmetry": 0.84}, "C2": {"Vzz_1e21_V_per_m2": -1.71, "asymmetry": 0.68}, "C3": {"Vzz_1e21_V_per_m2": 0.99, "asymmetry": 0.5}, "C4": {"Vzz_1e21_V_per_m2": 1.2, "asymmetry": 0.4}, "C5": {"Vzz_1e21_V_per_m2": -2.22, "asymmetry": 0.08}, "H1": {"Vzz_1e21_V_per_m2": 3.33, "asymmetry": 0.18, "isotope": "2H", "quadrupole_coupling_size_MHz": 0.23, "highest_NQR_line_MHz": 0.183}, "H2": {"Vzz_1e21_V_per_m2": 3.11, "asymmetry": 0.19, "isotope": "2H", "quadrupole_coupling_size_MHz": 0.215, "highest_NQR_line_MHz": 0.172}, "H3": {"Vzz_1e21_V_per_m2": 2.74, "asymmetry": 0.03, "isotope": "2H", "quadrupole_coupling_size_MHz": 0.19, "highest_NQR_line_MHz": 0.144}, "H4": {"Vzz_1e21_V_per_m2": 2.75, "asymmetry": 0.04, "isotope": "2H", "quadrupole_coupling_size_MHz": 0.19, "highest_NQR_line_MHz": 0.144}, "H5": {"Vzz_1e21_V_per_m2": 2.82, "asymmetry": 0.03, "isotope": "2H", "quadrupole_coupling_size_MHz": 0.195, "highest_NQR_line_MHz": 0.148}, "N1": {"Vzz_1e21_V_per_m2": 8.49, "asymmetry": 0.78, "Vzz_axis": "at 47° to its shortest bond (to N)", "isotope": "14N", "quadrupole_coupling_size_MHz": 4.2, "highest_NQR_line_MHz": 3.97}, "N2": {"Vzz_1e21_V_per_m2": 4.61, "asymmetry": 0.07, "Vzz_axis": "at 89° to its shortest bond (to N)", "isotope": "14N", "quadrupole_coupling_size_MHz": 2.28, "highest_NQR_line_MHz": 1.75}, "N3": {"Vzz_1e21_V_per_m2": -4.9, "asymmetry": 0.46, "Vzz_axis": "at 90° to its shortest bond (to N)", "isotope": "14N", "quadrupole_coupling_size_MHz": 2.42, "highest_NQR_line_MHz": 2.1}, "N4": {"Vzz_1e21_V_per_m2": -6.85, "asymmetry": 0.41, "Vzz_axis": "at 90° to the line to its nearest atom, an H", "isotope": "14N", "quadrupole_coupling_size_MHz": 3.38, "highest_NQR_line_MHz": 2.89}, "N5": {"Vzz_1e21_V_per_m2": 1.5, "asymmetry": 0.71, "Vzz_axis": "at 56° to its shortest bond (to N)", "isotope": "14N", "quadrupole_coupling_size_MHz": 0.744, "highest_NQR_line_MHz": 0.689}, "N6": {"Vzz_1e21_V_per_m2": -10.0, "asymmetry": 0.31, "Vzz_axis": "at 56° to its shortest bond (to N)", "isotope": "14N", "quadrupole_coupling_size_MHz": 4.95, "highest_NQR_line_MHz": 4.09}, "N7": {"Vzz_1e21_V_per_m2": -8.02, "asymmetry": 0.6, "Vzz_axis": "at 43° to its shortest bond (to C)", "isotope": "14N", "quadrupole_coupling_size_MHz": 3.97, "highest_NQR_line_MHz": 3.57}, "N8": {"Vzz_1e21_V_per_m2": 10.5, "asymmetry": 0.18, "Vzz_axis": "at 16° to its shortest bond (to N)", "isotope": "14N", "quadrupole_coupling_size_MHz": 5.21, "highest_NQR_line_MHz": 4.14}, "N9": {"Vzz_1e21_V_per_m2": 9.49, "asymmetry": 0.52, "Vzz_axis": "at 19° to its shortest bond (to N)", "isotope": "14N", "quadrupole_coupling_size_MHz": 4.69, "highest_NQR_line_MHz": 4.13}}}, "structure": {"cell": {"a": 6.595, "b": 7.497, "c": 9.767, "alpha": 74.92, "beta": 117.09, "gamma": 119.49}, "sites": [["C", "2i", 0.0177, 0.0935, 0.1768], ["C", "2i", 0.0748, 0.7584, 0.8547], ["C", "2i", 0.2781, 0.1597, 0.262], ["C", "2i", 0.392, 0.0147, 0.2992], ["C", "2i", 0.4205, 0.3633, 0.3098], ["H", "2i", 0.0801, 0.2012, 0.8565], ["H", "2i", 0.3306, 0.1314, 0.9361], ["H", "2i", 0.3097, 0.8807, 0.3679], ["H", "2i", 0.3548, 0.9566, 0.1944], ["H", "2i", 0.4044, 0.9128, 0.6374], ["N", "2i", 0.0395, 0.4558, 0.8435], ["N", "2i", 0.0704, 0.2334, 0.519], ["N", "2i", 0.0895, 0.431, 0.2005], ["N", "2i", 0.1429, 0.0943, 0.8753], ["N", "2i", 0.2006, 0.3927, 0.5633], ["N", "2i", 0.2732, 0.5755, 0.9233], ["N", "2i", 0.3033, 0.7617, 0.9333], ["N", "2i", 0.3189, 0.5716, 0.6034], ["N", "2i", 0.3364, 0.5029, 0.2835]], "relaxed_in": "r²SCAN+rVV10", "starting_structure": "a measured one from the Crystallography Open Database"}, "ground_state": {"method": "r²SCAN+rVV10", "program": "dft", "energy_above_hull_meV_per_atom": 358, "magnetic_order": "none"}, "notes_on_the_results": {"notes": ["By Löwdin's projections, N6's p orbital along the axis of Vzz holds 1.49 electrons, and the two across it 1.04 each on average; N8's p orbital along the axis of Vzz holds 0.98 electrons, and the two across it 1.43 each on average; N9's p orbital along the axis of Vzz holds 0.97 electrons, and the two across it 1.43 each on average. These counts move charge from anions to cations, so they compare only between sites with like neighbours, and to about 0.03 electron. In our tests such counts followed large changes of a gradient, but not always those of about 10%.", "Where the asymmetry is near 1, Vzz's sign and axis say little.", "The remaining notes are on the crystal's structure and ground state.", "The crystal's relaxation moved far from the starting structure.", "Its volume ends 7% smaller and its cell's a ends 15% longer than in the measured structure from which it began. The calculation leaves out thermal and zero-point expansion."]}, "run_times": {"this_property": ["r²SCAN+rVV10 single point with electric field gradients (38 atoms, 120 k-points): 16 s on 16 vCPUs (Intel Xeon).", "r²SCAN+rVV10 single point (38 atoms, 120 k-points): 46 s on 16 vCPUs (Intel Xeon).", "Together these used 17 vCPU-minutes."]}}